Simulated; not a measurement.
{"formula": "Ag2OF3", "space_group": "P-1", "property": "altermagnetism and spin splitting", "method": {"name": "r²SCAN+rVV10", "program": "dft", "known_error": "Its classing of a given order agreed with a second analysis for all 137 antiferromagnets in our tests, so it is as sure as the calculated order and structure."}, "notes": ["The remaining notes are on the crystal's structure and ground state.", "Without a U, the gap in r²SCAN+rVV10 of a compound with moments on an open d shell can be several times too narrow.", "r²SCAN+rVV10 can choose the wrong magnetic order, or give one to a crystal that really has none."], "caution": "The crystal's structure or ground state is in some doubt; see the notes after the results.", "structure": {"cell": {"a": 4.157, "b": 6.611, "c": 6.631, "alpha": 110.39, "beta": 102.48, "gamma": 93.69}, "sites": [["Ag", "2i", 0.3666, 0.1317, 0.1747], ["Ag", "2i", 0.0621, 0.4214, 0.756], ["O", "2i", 0.3991, 0.9836, 0.5505], ["F", "2i", 0.0436, 0.1686, 0.8743], ["F", "2i", 0.4336, 0.5607, 0.2346], ["F", "2i", 0.0761, 0.7016, 0.6779]], "relaxed_in": "r²SCAN+rVV10", "starting_structure": "a calculated one from the Alexandria database"}, "values": {"is_altermagnet": false, "largest_spin_moment_within_a_sphere_μB": 0.51}, "ground_state": {"method": "r²SCAN+rVV10", "program": "dft", "energy_above_hull_meV_per_atom": 43, "magnetic_order": "antiferromagnetic"}, "notes_on_the_results": {"notes": ["In the calculated order, spins are opposed in all of the Ag2–Ag2 pairs at 3.20 Å and in none at 3.83 Å. An element's sites are numbered as they come in the structure. The real crystal's pattern can be another.", "It isn't an altermagnet, since a translation takes one spin's atoms to the other's, which makes the two spins' bands the same at every k-point. None of the orders that were searched is one.", "The remaining notes are on the crystal's structure and ground state.", "The crystal's relaxation moved far from the starting structure.", "The crystal's strongest bonds, judged by their lengths, formed layers before its relaxation, and now form a three-dimensional network."]}}